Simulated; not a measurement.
{"formula": "Ba2CaWO6", "space_group": "C2/m", "property": "Raman spectrum", "method": {"name": "harmonic modes at Γ, from force constants, Born charges and Raman tensors by perturbation theory in r²SCAN, with Placzek's formula for a powder's areas at 532 nm and 300 K, off resonance", "program": "The DFT code, with our own scripts for the modes, their symmetries and their areas", "known_error": "In our tests on 40 insulators, half of 110 measured Raman lines were met within 1.4%, and nine in ten within 7%; the line of largest area was the one that is measured strongest in 8 of 10 crystals (whose spectra we took from memory), and no efficiency was set against a measured one."}, "notes": ["Strongest means of largest area. Widths aren't calculated, and a narrow line may stand taller.", "Only a few kinds of bond are examined in naming a mode's motion, so it may also stretch others.", "The values leave out spin–orbit coupling.", "The remaining notes are on the crystal's structure and ground state.", "In a wide-gap oxide of Ti, V, Nb, Ta, Mo or W, the gap in r²SCAN is typically 0 to 15% below the measured edge of absorption, by our tests."], "structure": {"cell": {"a": 10.282, "b": 5.933, "c": 5.962, "beta": 125.35}, "sites": [["Ba", "4i", 0.2498, 0, 0.7487], ["Ca", "2a", 0, 0, 0], ["W", "2d", 0, 0.5, 0.5], ["O", "4i", 0.272, 0, 0.2342], ["O", "8j", 0.0195, 0.2708, 0.2922]], "relaxed_in": "r²SCAN", "starting_structure": "a calculated one from the Materials Project"}, "values": {"lines_allowed_by_symmetry": 12, "strongest_line_cm-1": 830, "strongest_line_percent_of_area": 28, "strongest_line_efficiency_1e-9_per_cm_per_sr": 140, "total_efficiency_1e-9_per_cm_per_sr": 510, "lines": [{"frequency_cm-1": 24, "symmetry": "Bg", "area_percent_of_strongest": null, "kinetic_energy_and_motion": "O 99%; turns WO₆ groups"}, {"frequency_cm-1": 35, "symmetry": "Bg", "area_percent_of_strongest": null, "kinetic_energy_and_motion": "O 100%; turns WO₆ groups"}, {"frequency_cm-1": 98, "symmetry": "Ag", "area_percent_of_strongest": 29, "kinetic_energy_and_motion": "Ba 63%, O 37%"}, {"frequency_cm-1": 99, "symmetry": "Bg", "area_percent_of_strongest": 49, "kinetic_energy_and_motion": "Ba 99%"}, {"frequency_cm-1": 100, "symmetry": "Ag", "area_percent_of_strongest": 45, "kinetic_energy_and_motion": "Ba 99%"}, {"frequency_cm-1": 116, "symmetry": "Ag", "area_percent_of_strongest": 27, "kinetic_energy_and_motion": "O 62%, Ba 38%; turns WO₆ groups"}, {"frequency_cm-1": 408, "symmetry": "Bg", "area_percent_of_strongest": 32, "kinetic_energy_and_motion": "O 100%; bends WO₆ groups"}, {"frequency_cm-1": 411, "symmetry": "Ag", "area_percent_of_strongest": 33, "kinetic_energy_and_motion": "O 100%; bends WO₆ groups"}, {"frequency_cm-1": 416, "symmetry": "Ag", "area_percent_of_strongest": 35, "kinetic_energy_and_motion": "O 100%; bends WO₆ groups"}, {"frequency_cm-1": 589, "symmetry": "Bg", "area_percent_of_strongest": 2, "kinetic_energy_and_motion": "O 100%; stretches W–O antisymmetrically"}, {"frequency_cm-1": 590, "symmetry": "Ag", "area_percent_of_strongest": 2, "kinetic_energy_and_motion": "O 100%; stretches W–O antisymmetrically"}, {"frequency_cm-1": 830, "symmetry": "Ag", "area_percent_of_strongest": 100, "kinetic_energy_and_motion": "O 100%; stretches W–O symmetrically"}], "optical_modes_by_where_symmetry_allows_them": {"Raman": "7Ag + 5Bg", "infrared": "6Au + 9Bu"}, "mean_electronic_permittivity": 4.17}, "measured": ["The measured highest Raman-active phonon that isn't an LO mode is 834 cm⁻¹, by Raman spectroscopy, on a polycrystal, for the crystal whose published structure has space group I4/m (Andrews et al., Dalton Transactions, 2015).", "A measured frequency includes anharmonicity, which a harmonic one leaves out, and a mode that the measurement doesn't see can lie higher."], "ground_state": {"method": "r²SCAN", "program": "dft", "energy_above_hull_meV_per_atom": 0, "magnetic_order": "none"}, "notes_on_the_results": {"notes": ["Its lines under 50 cm⁻¹ aren't counted among the strongest, in the shares or in the efficiencies. They lie close to the laser's own line, and their areas go nearly as the inverse square of an unsure frequency. As calculated, and in percent of the strongest line above 50 cm⁻¹, those areas are 177 at 24 and 56 at 35 cm⁻¹.", "In the vibration at 830 cm⁻¹, with the largest move of an atom taken as 0.1 Å, the first-order changes of length include +0.10 Å for W–O (1.93 Å long), −0.10 Å for Ca–O (2.29 Å long) and −0.02 to 0.00 Å for Ba–O (2.77 to 3.21 Å long, and changing most at 2.77).", "For the three strongest lines above 50 cm⁻¹, the sites with at least 15% of the kinetic energy are: O2 (67%) and O1 (33%) in the Ag line at 830 cm⁻¹; Ba (99%) in the Bg line at 99 cm⁻¹; Ba (99%) in the Ag line at 100 cm⁻¹. An element's sites are numbered in the structure's order.", "A separate calculation of its harmonic spectrum, by frozen waves, found no imaginary mode at its own wavevectors."]}, "run_times": {"this_property": ["r²SCAN DFPT Γ-point phonons, permittivity and Born charges with their ground state (10 atoms, 4×4×4 k-mesh, further k-points of its own for the field's response): 20 s on 16 vCPUs (AMD EPYC).", "r²SCAN DFPT Raman tensors and χ⁽²⁾ with their ground state (10 atoms, 3×3×3 k-mesh, 4×4×4 k-mesh for the density and further k-points of its own for the field's response): 55 s on 16 vCPUs (AMD EPYC).", "Together these used 20 vCPU-minutes."]}}